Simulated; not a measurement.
{"formula": "RuSb2", "space_group": "Pnnm", "property": "Seebeck coefficient against doping and temperature", "of": {"carriers": "holes"}, "method": {"name": "Boltzmann equation at a constant relaxation time, on r²SCAN's bands with spin–orbit coupling", "program": "The DFT code and BoltzTraP2 26.3.1", "known_error": "In our tests on 18 doped crystals with gaps under 1 eV in r²SCAN, it missed 76 measured coefficients by 24 μV/K in the median, and nine in ten by under 100."}, "notes": ["BoltzTraP2 interpolated the bands from 433 k-points that symmetry leaves distinct, and misses further points near the edges by about 1 meV.", "In an intermetallic compound of a transition metal, HSE06 can make the gap far too wide.", "The undoped values hang on the gap, and the coefficient above all on the assumption that electrons and holes have the same relaxation time.", "Each mass is that of one parabolic band with as many holes and the same conductivity or Seebeck coefficient. Those are of the holes alone, and count the undoped crystal's own among them.", "The values without an axis are for grains of all orientations side by side.", "While one sign of carrier conducts, the coefficient depends on how the relaxation time changes with energy, and not on its length. The second set of values has scattering in proportion to the density of states, which in doped crystals missed measurements by more, nearly always falling short, and sometimes had the wrong sign.", "Doping only moves the Fermi level in the static crystal's bands, which is crude at 10²¹ per cm³. Phonon drag and polarons are left out, and whether the crystal can be so doped or so heated isn't calculated."], "caution": "Some of these results are doubtful; see the notes after them.", "values": {"net_doping_per_cm3": [1e+18, 1e+19, 1e+20, 1e+21], "seebeck_coefficient_microvolt_per_K": {"300 K": [261, 271, 137, 71], "600 K": [91, 166, 243, 130], "900 K": [72, 91, 209, 172]}, "seebeck_coefficient_with_scattering_by_density_of_states_microvolt_per_K": {"300 K": [291, 201, 46, 7], "600 K": [93, 129, 116, 24], "900 K": [27, 37, 95, 51]}, "seebeck_coefficient_by_axis_microvolt_per_K": {"a": {"300 K": [226, 266, 131, 70], "600 K": [52, 131, 233, 122], "900 K": [39, 57, 182, 159]}, "b": {"300 K": [370, 278, 141, 67], "600 K": [243, 279, 250, 132], "900 K": [204, 216, 269, 178]}, "c": {"300 K": [162, 268, 138, 80], "600 K": [-17, 74, 246, 140], "900 K": [-18, 1, 160, 178]}}, "conductivity_over_relaxation_time_1e18_per_ohm_m_s": {"300 K": [0.11, 0.61, 5.7, 48], "600 K": [1.4, 1.5, 5.3, 44], "900 K": [4.8, 4.9, 6.6, 38]}, "conductivity_over_relaxation_time_by_axis_1e18_per_ohm_m_s": {"a": {"300 K": [0.12, 0.67, 6.1, 49], "600 K": [1.5, 1.7, 5.5, 43], "900 K": [5.2, 5.2, 6.7, 36]}, "b": {"300 K": [0.11, 0.73, 7.1, 59], "600 K": [1.3, 1.6, 6.6, 54], "900 K": [4.5, 4.7, 7.6, 47]}, "c": {"300 K": [0.083, 0.42, 3.9, 37], "600 K": [1.2, 1.3, 3.9, 34], "900 K": [4.7, 4.6, 5.4, 29]}}, "undoped_seebeck_coefficient_microvolt_per_K": {"300 K": 88, "600 K": 82, "900 K": 70}, "undoped_seebeck_coefficient_with_scattering_by_density_of_states_microvolt_per_K": {"300 K": 223, "600 K": 88, "900 K": 26}, "undoped_seebeck_coefficient_by_axis_microvolt_per_K": {"a": {"300 K": 37, "600 K": 43, "900 K": 37}, "b": {"300 K": 302, "600 K": 238, "900 K": 203}, "c": {"300 K": -57, "600 K": -27, "900 K": -20}}, "undoped_conductivity_over_relaxation_time_1e18_per_ohm_m_s": {"300 K": 0.081, "600 K": 1.3, "900 K": 4.8}, "undoped_conductivity_over_relaxation_time_by_axis_1e18_per_ohm_m_s": {"a": {"300 K": 0.098, "600 K": 1.5, "900 K": 5.2}, "b": {"300 K": 0.073, "600 K": 1.3, "900 K": 4.5}, "c": {"300 K": 0.072, "600 K": 1.2, "900 K": 4.7}}, "undoped_carriers_of_each_sign_per_cm3": {"300 K": 8.2e+17, "600 K": 1.5e+19, "900 K": 6.2e+19}, "fermi_level_below_the_valence_band_top_eV": {"300 K": [-0.06, -0.01, 0.08, 0.25], "600 K": [-0.07, -0.06, 0.04, 0.22], "900 K": [-0.08, -0.08, -0.02, 0.17]}, "conductivity_mass_in_electron_masses": {"300 K": [0.46, 0.47, 0.49, 0.58], "600 K": [0.53, 0.53, 0.54, 0.65], "900 K": [0.64, 0.64, 0.65, 0.75]}, "seebeck_mass_in_electron_masses": {"300 K": [0.82, 0.83, 1.2, 2.4], "600 K": [1.4, 1.4, 1.6, 2.5], "900 K": [2.0, 2.0, 2.1, 2.5]}, "highest_power_factor_over_relaxation_time_1e10_W_per_m_K2_s": {"300 K": 24, "600 K": 74, "900 K": 110}, "doping_at_that_power_factor_per_cm3": {"300 K": 1e+21, "600 K": 1e+21, "900 K": 1e+21}, "seebeck_coefficient_at_that_power_factor_microvolt_per_K": {"300 K": 71, "600 K": 130, "900 K": 172}, "with_a_coefficient_of_at_least_100_microvolt_per_K": {"highest_power_factor_over_relaxation_time_1e10_W_per_m_K2_s": {"300 K": 17}, "doping_at_that_power_factor_per_cm3": {"300 K": 3e+20}, "seebeck_coefficient_at_that_power_factor_microvolt_per_K": {"300 K": 101}}, "gap_of_these_bands_eV": 0.18}, "structure": {"cell": {"a": 5.979, "b": 6.714, "c": 3.214}, "sites": [["Ru", "2a", 0, 0, 0], ["Sb", "4g", 0.1825, 0.3588, 0]], "relaxed_in": "r²SCAN", "starting_structure": "a measured one from the Crystallography Open Database"}, "ground_state": {"method": "r²SCAN", "program": "dft", "energy_above_hull_meV_per_atom": 0, "magnetic_order": "none"}, "notes_on_the_results": {"notes": ["The undoped crystal's own electrons and holes change the coefficient by 10 μV/K or more up to 10¹⁸ per cm³ at 300 K, up to 10²⁰ at 600 K and up to 10²⁰ at 900 K, and the second set's often at heavier doping and lower temperature too. Those values hang on the gap, and on giving electrons and holes the same relaxation time. HSE06 gives these bands a gap of 0.52 eV.", "The bands have a gap of 0.18 eV, against a gap of 0.15 eV without spin–orbit coupling.", "Within 0.3 eV of their top, the valence bands have maxima at the zone-boundary point k = (0.5, 0.5, 0.5) (one valley, shared by 2 bands), at a point near k = (0, 0.35, 0.22) (4 valleys, 0.10 eV lower), at a point near k = (0.35, 0, 0.15) (4 valleys, 0.17 eV lower), at the zone-boundary point k = (0, 0.5, 0.5) (one valley, 0.17 eV lower) and further off at other points. Here k is in the reciprocal axes of the conventional cell. Valleys with a barrier of under 15 meV between them count as one.", "The highest power factor is sought among the dopings of 10¹⁷ to 10²¹ per cm³ that give the coefficient the carriers' own sign, and leave the Fermi level within 0.5 eV of the gap. At 300, 600 and 900 K it is still rising at one of those limits. At 300 K its coefficient is under 100 μV/K in size, so the carriers' own conduction of heat would leave a poor thermoelectric.", "The remaining notes are on the crystal's structure and ground state.", "In r²SCAN, a gap as narrow as this crystal's is often half the real one, or less."]}, "run_times": {"this_property": ["r²SCAN+SOC single point with band energies, 3 runs (6 atoms, 160 k-points): from 14 s (bands at 66 k-points) to 25 s (bands at 234 k-points) on 16 vCPUs (AMD EPYC), summing to 63 s.", "BoltzTraP2, band interpolation and Boltzmann transport (6 atoms, 8 bands, 433 irreducible k-points): 6 s on 4 vCPUs (Intel Xeon).", "BoltzTraP2, band interpolation and search for valleys (6 atoms, 8 bands, 433 irreducible k-points): 4 s on 4 vCPUs (Intel Xeon).", "Together these used 17 vCPU-minutes."]}}